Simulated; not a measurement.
{"property": "capture of carriers at a defect's level", "host": "wurtzite ZnO", "formula": "ZnO", "space_group": "P6_3mc", "defect": "S on a site of O next to a vacancy of Zn", "symbol": "S_O–v_Zn", "level": "(+2/+1)", "method": "Every value is calculated by DFT, and not measured, in our plane-wave PAW DFT code. Each is under its method's name: the screened hybrid HSE06; DD-r²SCAN, which is r²SCAN with a share of 1/ε∞ = 0.229 of unscreened exact exchange; the middle-range hybrid HISS; or plain r²SCAN, whose gap is too narrow. The cell has 140 sites, on r²SCAN's lattice, with one mean-value k-point and smooth cutoffs centred on 510 eV (HSE06 and HISS) and 540 eV (DD-r²SCAN and r²SCAN). Each charge's start came from a search of many sites, shapes and spins in r²SCAN and HSE06, on an earlier build. HSE06 relaxed those starts. To find two states that a downhill path joins, one charge's structure is then given the other charge and relaxed. Each method relaxed both states at those spins, and followed each along the line through the minima, with closed shells kept unpolarised. Lower electronic states were searched for at both minima's structures, and not at the other points. The points take a looser SCF tolerance than the default, which moved a test's energy by under 0.2 meV. Where the carrier leaves its orbital on the defect, the difference of the two curves is extended as a straight line. Levels have Kumagai and Oba's correction (Phys. Rev. B 89, 195205), and count from that method's own band edges. The ions beyond the cell are added, as a second vibration that a point charge displaces, to the relaxation energies, Huang–Rhys factors, light, barriers and cross-sections. Cross-sections follow Alkauskas, Yan and Van de Walle (Phys. Rev. B 90, 075202), on each method's anharmonic curves. All take HSE06's electron–phonon coupling with the bands within 26 meV of the edge, uncorrected for the cell's charge, and a point charge's Sommerfeld factor at HSE06's harmonic mean mass. That analysis is by our own code. There is no spin–orbit coupling, dispersion term, vibrational entropy or narrowing of the gap by vibrations.", "lab_check": {"result": "This kind missed most of the marks that were set before it was compared with measurements. Only its levels passed. The figures are HSE06's, mostly for Si, Ge and GaN, and no gate oxide or silicon nitride was checked.", "levels": "Passed in HSE06 and DD-r²SCAN, and missed in the other two. 55 of 57 were found, and missed by 0.13 eV on average (10% of the gap), and by up to 0.67. DD-r²SCAN's missed by 0.13, HISS's by 0.18 and r²SCAN's by 0.28. Differences within a host missed by 0.14 eV, which is 90% of their mean size, though those over 0.2 eV had the right sign in 93% of pairs. The only three in oxides (Ga₂O₃ and ZnO) were all about 0.4 eV too shallow (34 to 71% of their depth). HSE06's gaps of GaN and AlN are 8% too narrow, and the other hybrids' 5 to 16% too wide. Oxides' gaps may be further off.", "relaxation_energies": "Missed. 20 were too large by 0.17 eV on average (53% of the measured mean), as an offset and not a factor, and the other hybrids' were larger still. In GaN about 0.07 eV of that comes from how the measured ones are defined. Changes within a host were good to 28%, and those over 0.1 eV had the right sign in 96% of pairs. Ten phonon energies were 37% too low, largely as they leave out the ions beyond the cell.", "light": "Missed. All 16 energies were too low, by 0.45 eV on average (17%; DD-r²SCAN's missed by 12% and HISS's by 11%) and by up to 1.3 in ZnO, though changes over 0.2 eV within a host all had the right sign. Ten widths in GaN were within 11% on average, but their order was unreliable.", "cross_sections": "Missed badly. 30 of 44 got a value. The 16 that release under three times their relaxation energy were off by a median factor of 10, and by up to 10⁵. The other 14 were off by a median factor of about 6,000, and by up to 10¹⁰ or more, nearly all too low, as were all 7 at attractive centres.", "barriers": "Missed. The cross-sections' own had a value for only 11, which missed by 0.02 eV on average, or as much as their size. Of the 16 classical barriers on the curves, 8 were under 0.1 eV, and the rest were 0.12 to 2.3 eV. So a high barrier or a small cross-section here doesn't show that the real capture is slow."}, "known_error": "A random sample, of 69 levels of 25 defects, was repeated in HSE06 in a cell about twice as large, at one k-point. In gaps over 2 eV the levels moved by 0.3% of the gap on average, the relaxation energies by 1.5% of their mean and the barriers by 5% of theirs. In narrower gaps those were 1.3%, 7% and 27%, the last mostly in a few cases. Cross-sections typically moved under twofold, but at worst by over 10⁵ (in Ge). By the later, fuller set of those repeats, about one in nine distances between the minima, and one in seven Huang–Rhys factors, moved by 10% or more. Searching 26 crossings in all coordinates changed their barriers by about 20% of their mean, and lowered 5 by over 0.1 eV. In a small cell, VASP's HSE06 repeated 172 sums of the two relaxation energies to 0.3% of their mean in the wider gaps, and to 0.5% in the narrower. In one more it ended in another electronic state, and was 55% higher. A barrier that rests on an extended curve is rough. Searching 61 defects again, with three times the random moves, found a lower state at 7 of their 183 stable charges (4%).", "definitions": "Q is the mass-weighted distance along the straight line from the higher charge's minimum (x = 0) to the lower's (x = 1). A charge's relaxation energy is its energy at the other's structure above its own minimum. Its phonon energy is from the cell's curvature along Q about that minimum, and its Huang–Rhys factor counts the phonons in its relaxation. A barrier on the curves is the least classical energy at which the two states meet, with the carrier at its band's edge. Tunnelling or a crossing off the line can make a real activation energy far lower, and a repulsive centre's field adds to it. Marcus's is (released − λ)²/4λ, for the mean relaxation energy λ, where the two are within twofold. A capture is inverted if it releases more than the final charge's relaxation energy. Light's energies are vertical ones, between the level and that band's edge. They're given where they lie in the gap and both charges keep the carrier on the defect, and don't show that it glows. A width is at half height, for a Gaussian. It takes one vibration along the line for all those in the cell, and so is narrower than they would give wherever soft and stiff ones both take part. A cross-section is for direct capture by many phonons alone, into one final structure, and is the coefficient over √(3kT/m), with the density-of-states mass. It leaves out capture through excited or hydrogen-like states, other vibrations, Auger capture and light, so a real one can be far larger. The carrier is taken to be in its band, though many oxides trap holes by themselves. A host's atom between the sites, with an empty site beside it, has sometimes just swung aside by about 1 Å, with its bonds whole. A small v is a vacancy.", "notes_with_values_in_HSE06_unless_they_name_another_method": ["Some of these results are doubtful; see the notes after them."], "band_gap_eV": {"HSE06": 2.54, "DD-r²SCAN": 3.35, "HISS": 3.46, "r²SCAN": 1.26}, "level_above_valence_band_eV": {"HSE06": 2.21, "DD-r²SCAN": 2.57, "HISS": 2.82, "r²SCAN": 0.97}, "distance_between_the_minima_u½Å": {"HSE06": 5.29, "DD-r²SCAN": 5.39, "HISS": 5.37, "r²SCAN": 6.74}, "longest_move_of_an_atom_Å": {"HSE06": 0.52, "DD-r²SCAN": 0.55, "HISS": 0.58, "r²SCAN": 0.67}, "part_of_each_relaxation_energy_from_ions_beyond_the_cell_eV": 0.21, "states": [{"charge": 2, "net_spin_μB": 0, "structure_in_HSE06": "One S lies 0.64 Å from a 4-fold site of Zn, with 2 O at 1.62 to 1.63 Å and 1 Zn at 2.61 Å. A 4-fold site of O is empty, 1.61 Å from the S.", "relaxation_is_a_rough_one_from_an_extended_curve_in": "r²SCAN", "relaxation_energy_eV": {"HSE06": 2.56, "DD-r²SCAN": 2.69, "HISS": 3.06, "r²SCAN": 1.85}, "phonon_energy_meV": {"HSE06": 51, "DD-r²SCAN": 54, "HISS": 59, "r²SCAN": 49}, "Huang_Rhys_factor": {"HSE06": 49.0, "DD-r²SCAN": 49.0, "HISS": 52.0, "r²SCAN": 37.0}}, {"charge": 1, "net_spin_μB": 1, "structure_in_HSE06": "One S lies 0.95 Å from a 4-fold site of Zn, with 1 O at 1.62 Å and 2 Zn at 2.42 to 2.69 Å. A 4-fold site of O is empty, 1.19 Å from the S. Of the host's other atoms, these have drawn apart: Zn–O from 1.97 to 2.71 Å.", "relaxation_is_a_rough_one_from_an_extended_curve_in": "HSE06, DD-r²SCAN, HISS and r²SCAN", "relaxation_energy_eV": {"HSE06": 1.86, "DD-r²SCAN": 2.17, "HISS": 2.33, "r²SCAN": 1.61}, "phonon_energy_meV": {"HSE06": 22, "DD-r²SCAN": 22, "HISS": 23, "r²SCAN": 20}, "Huang_Rhys_factor": {"HSE06": 76.0, "DD-r²SCAN": 91.0, "HISS": 97.0, "r²SCAN": 71.0}}], "electron_capture": {"reaction": "S_O–v_Zn(+2) + e⁻ → S_O–v_Zn(+1)", "centre": "attractive", "energy_released_eV": {"HSE06": 0.33, "DD-r²SCAN": 0.78, "HISS": 0.65, "r²SCAN": 0.29}, "barrier_rests_on_an_extended_curve_in": "HSE06, DD-r²SCAN, HISS and r²SCAN", "Marcus's_barrier_eV": {"HSE06": 0.4, "DD-r²SCAN": 0.28, "HISS": 0.39, "r²SCAN": 0.3}, "doubts_on_the_cross_section": "An attractive centre often captures much faster through its hydrogen-like states.", "direct_multiphonon_cross_section_at_300_K_cm²": {"HSE06": 5.5e-23, "DD-r²SCAN": 1.3e-20, "HISS": 9.4e-23, "r²SCAN": 1.1e-22}, "its_range_among_the_hybrids_in_decades": 2.4, "in_HSE06": {"coupling_eV_per_u½Å": 0.0064, "coupling_taken_at": "S_O–v_Zn(+1)", "Sommerfeld_factor_at_300_K": 18.0, "coefficient_at_300_K_cm³_per_s": 1.3e-15, "cross_section_cm²": {"150 K": "under 1e-24", "450 K": 1.5e-20}, "its_activation_energy_near_300_K_eV": 0.43}}, "hole_capture": {"reaction": "S_O–v_Zn(+1) + h⁺ → S_O–v_Zn(+2)", "centre": "repulsive", "energy_released_eV": {"HSE06": 2.21, "DD-r²SCAN": 2.57, "HISS": 2.82, "r²SCAN": 0.97}, "barrier_on_the_curves_eV": {"HSE06": 0.03, "DD-r²SCAN": 0.0, "HISS": 0.01}, "Marcus's_barrier_eV": {"HSE06": 0.0, "DD-r²SCAN": 0.0, "HISS": 0.0, "r²SCAN": 0.08}, "doubts_on_the_cross_section": "In HSE06 the curves cross close to the minimum at which the coupling was taken, where a coupling that is linear in the move vanishes, so the cross-section may be off tenfold or more, mostly by being too small.", "direct_multiphonon_cross_section_at_300_K_cm²": {"HSE06": 1.9e-19, "r²SCAN": 1.4e-22}, "in_HSE06": {"coupling_eV_per_u½Å": 0.019, "coupling_taken_at": "S_O–v_Zn(+1)", "Sommerfeld_factor_at_300_K": 0.0015, "coefficient_at_300_K_cm³_per_s": 1.7e-12, "cross_section_cm²": {"150 K": 1.8e-20, "450 K": 5.1e-19}, "its_activation_energy_near_300_K_eV": 0.07}}, "agreement_between_methods": {"the_level_lies": {"in the gap's upper half": "HSE06, DD-r²SCAN, HISS and r²SCAN"}, "the_lower_barrier_on_the_curves_is": {"the hole's": "HSE06, DD-r²SCAN, HISS and r²SCAN"}, "the_electron's_capture_is": {"not inverted": "HSE06, DD-r²SCAN, HISS and r²SCAN"}, "the_hole's_capture_is": {"not inverted": "HSE06, DD-r²SCAN, HISS and r²SCAN"}, "range_of_λ_among_the_hybrids_as_percent_of_its_mean": 20}, "atoms_in_HSE06": {"orbital_that_takes_the_carrier": "By Löwdin's projections at x = 0.4 and one k-point, which can make like atoms differ, it has 38% on S1 (mostly p), 20% on O2 (mostly p), 8% on Zn3 (mostly s) and 5% on O1 (mostly p), and 6% on the half of the atoms that is furthest from the defect.", "bonds_and_near_distances_that_change_most_Å_from_+2_to_+1": ["Zn3–S1 3.517 → 2.686", "O2–S1 1.630 → 2.442", "Zn7–O1 2.303 → 2.712", "Zn6–O2 2.309 → 1.956", "Zn4–O2 2.143 → 1.941", "O2–Zn5 2.144 → 1.943"], "columns": "atom | place at x = 0, in Å from the defect's middle | move to x = 1, in Å | moments at x = 0 and 1, in μB | Bader charges likewise", "nearest_atoms": ["S1 | -0.21 -0.69 0.35 | 0.01 0.31 -0.42 | 0.00 0.44 | 1.19 0.45", "O1 | -1.27 -1.79 -0.17 | 0.02 0.23 -0.23 | 0.00 0.09 | -1.29 -1.25", "O2 | 0.04 -1.05 1.92 | 0.13 -0.06 0.31 | 0.00 0.27 | -1.28 -1.14", "Zn1 | -1.55 1.54 0.38 | 0.01 0.04 -0.02 | 0.00 0.02 | 1.22 1.21", "Zn2 | 2.19 1.80 0.39 | -0.01 -0.01 0.02 | 0.00 0.00 | 1.26 1.26", "Zn3 | 0.22 0.69 -2.85 | -0.01 -0.09 0.32 | 0.00 0.06 | 1.27 1.25", "O3 | 2.04 -2.27 -0.40 | -0.03 0.02 -0.03 | 0.00 0.01 | -1.29 -1.28", "Zn4 | 0.17 0.83 2.93 | 0.00 -0.12 -0.04 | 0.00 0.00 | 1.31 1.31", "Zn5 | -1.54 -2.13 2.89 | 0.14 0.06 -0.04 | 0.00 0.01 | 1.32 1.32", "Zn6 | 1.89 -2.15 2.77 | -0.10 0.07 0.00 | 0.00 0.01 | 1.32 1.32", "Zn7 | -1.34 -4.05 0.31 | -0.01 -0.13 0.04 | 0.00 0.00 | 1.32 1.30"]}, "curves_in_HSE06": {"columns": "x | Q in u½Å | the cell's energy in eV above its own minimum, of S_O–v_Zn(+2) | of S_O–v_Zn(+1). Brackets mark a point that the curve leaves out, as one charge's electrons are changing their state there or before it, and a dash one that wasn't obtained.", "points": ["-0.41 | -2.17 | 2.668 | (3.095)", "-0.33 | -1.73 | 1.454 | (1.882)", "-0.23 | -1.24 | 0.631 | (1.059)", "-0.16 | -0.87 | 0.280 | (0.707)", "0.00 | 0.00 | 0.000 | (0.423)", "0.20 | 1.06 | 0.238 | (0.624)", "0.40 | 2.12 | 0.735 | 0.616", "0.60 | 3.18 | 1.310 | 0.283", "0.80 | 4.23 | 1.868 | 0.069", "1.00 | 5.29 | 2.347 | 0.000", "1.28 | 6.79 | 2.895 | 0.133", "1.60 | 8.46 | (3.627) | 0.682", "1.80 | 9.55 | – | 1.533", "1.96 | 10.39 | – | 2.694"]}, "host_crystal": {"primitive_cell_Å": ["3.2354 0.0000 0.0000", "-1.6177 2.8020 0.0000", "0.0000 0.0000 5.2115"], "supercell_matrix": [[2, 4, -1], [1, -3, -1], [-4, -3, -1]], "nearest_image_Å": 12.4, "means_over_directions_in_r²SCAN": {"optical_permittivity": 4.36, "static_permittivity": 9.08, "mean_longitudinal_optical_phonon_meV": 70}, "masses_of_one_band_and_valley_in_HSE06": {"electron": {"density_of_states": 0.25, "harmonic_mean": 0.25}, "hole": {"density_of_states": 1.7, "harmonic_mean": 0.7}}}, "notes_on_the_results": {"notes_with_values_in_HSE06_unless_they_name_another_method": ["The search for starts, in HSE06 or r²SCAN, met a state well under its own lowest S_O–v_Zn(+2), at this charge or another, in which the host had rearranged further or another defect had formed. That state wasn't taken as a start.", "At the other charge's structure S_O–v_Zn(+2) has a lower electronic state than the one whose values are given: by 0.23 eV in HSE06 (net spin 2 μB), 0.37 eV in DD-r²SCAN (net spin 2 μB) and 0.33 eV in HISS (net spin 2 μB).", "In S_O–v_Zn(+2) an atom has taken another's site.", "This S_O–v_Zn(+1) lies 0.02 eV above the lowest that was found at that charge, which is no longer the defect as it's named. The level between the two charges' lowest states is at 2.19 eV from the valence band's edge.", "When the search's S_O–v_Zn(+2), which is 1.88 eV above the lowest, was given an electron, it relaxed to a state 2.07 eV above the lowest S_O–v_Zn(+1), which is no longer the defect as it's named.", "In r²SCAN an atom moves by over 0.6 Å, so one straight vibration describes the change only roughly."]}, "run_times": ["HSE06 relaxation and search for lower electronic states in our DFT code, 4 runs (139 atoms): 21 to 38 s each on one H100.", "HSE06 in our DFT code: both charges' relaxations, the points of both curves, and the searches for lower electronic states (139 atoms): 217 s on one H100.", "HSE06 relaxation of the perfect supercell, and band edges in the primitive cell, in our DFT code (140 atoms): 13 s on one H200.", "HSE06 electron–phonon couplings with the band edges in our DFT code (139 atoms): 70 s on one H100.", "DD-r²SCAN in our DFT code: both charges' relaxations, the points of both curves, and the searches for lower electronic states (139 atoms): 258 s on one H100.", "DD-r²SCAN relaxation of the perfect supercell, and band edges in the primitive cell, in our DFT code (140 atoms): 17 s on one H200.", "HISS in our DFT code: both charges' relaxations, the points of both curves, and the searches for lower electronic states (139 atoms): 287 s on one H100.", "HISS relaxation of the perfect supercell, and band edges in the primitive cell, in our DFT code (140 atoms): 26 s on one H200.", "r²SCAN in our DFT code: both charges' relaxations, the points of both curves, and the searches for lower electronic states (139 atoms): 983 s on 32 vCPUs (AMD EPYC 9755).", "r²SCAN relaxation of the perfect supercell, and band edges in the primitive cell, in our DFT code (140 atoms): 12 s on 32 vCPUs (AMD EPYC)."]}